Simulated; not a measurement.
{"formula": "VWTe4", "space_group": "Cm", "property": "band gap", "method": {"name": "HSE06, without phonons or spin–orbit coupling", "program": "dft", "known_error": "In our tests HSE06 left no gap in two magnets that are measured to have one of about 1 eV or more."}, "notes": ["The calculation keeps the crystal's symmetry, so it could miss a gap that needs orbitals or charges to order, or atoms to pair.", "An atomic sphere holds only a third to three quarters of a 4d or 5d ion's spin.", "The remaining notes are on the crystal's structure and ground state.", "r²SCAN+rVV10 can give a metal moments that are too large, or that the real one lacks, and can choose the wrong order."], "values": {"band_gap_eV": 0.0, "sizes_of_the_largest_moments_within_atomic_spheres_μB": {"V": 1.24, "W": 0.32}}, "structure": {"cell": {"a": 14.318, "b": 3.497, "c": 6.379, "beta": 110.14}, "sites": [["V", "2a", 0, 0, 0], ["W", "2a", 0.4865, 0, 0.6307], ["Te", "2a", 0.0955, 0, 0.4656], ["Te", "2a", 0.393, 0, 0.1618], ["Te", "2a", 0.6425, 0, 1.0121], ["Te", "2a", 0.8423, 0, 0.6241]], "relaxed_in": "r²SCAN+rVV10", "starting_structure": "a calculated one from the Alexandria database"}, "ground_state": {"method": "r²SCAN+rVV10", "program": "dft", "energy_above_hull_meV_per_atom": 96, "band_gap_eV": 0.0, "band_gap_with_spin_orbit_eV": 0.0, "magnetic_order": "antiferromagnetic"}, "run_times": {"this_property": ["HSE06 single point with band energies (12 atoms, 54 k-points, bands at 7 k-points, spin-polarised): 1.8 min on 16 vCPUs (AMD EPYC).", "PBEsol+U single point, 7 runs (12 atoms, 12 k-points, spin-polarised): 9 to 26 s each on 4 vCPUs (AMD EPYC), summing to 96 s.", "PBEsol+U search for the lowest filling of the orbitals (12 atoms, 12 k-points, spin-polarised, light settings): 82 s on 4 vCPUs (AMD EPYC).", "HSE06 single point (12 atoms, 54 k-points, spin-polarised): 62 s on 16 vCPUs (AMD EPYC).", "Together these used 58 vCPU-minutes."]}}